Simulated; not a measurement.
{"series": "Capture at the (+1/0) level of v_As in zinc-blende GaAs, alone and with a neighbouring defect", "what_changes": "the neighbour", "about": "These values are gathered from the members' own records, and the series may have further members that aren't given here. A pair of members is compared in the methods that have both. The methods disagree on it if two put it in opposite orders, each by more than any stated margin, and it's otherwise too close to tell if one is within that margin. Signs are counted likewise. A percentage is null where the mean size is within the margin. Agreement between methods doesn't show that they're right.", "quantities": [{"quantity": "the level above the valence band, in eV", "methods_and_checks": ["DFT, in supercells of 120 to 224 sites, with the screened hybrid HSE06, r²SCAN with 1/ε∞ of exact exchange (DD-r²SCAN), the middle-range hybrid HISS and plain r²SCAN. Each has its own band edges and its own curves, along the line between the two charges' minima. A small v is a vacancy. HSE06's levels passed their lab check, missing 55 measured ones, mostly in Si, Ge and GaN, by 0.13 eV on average (10% of the gap), while HISS's and r²SCAN's failed it. HSE06's differences within a host missed by 0.14 eV, nearly their own mean size, its only three in oxides were about 0.4 eV too shallow, and no gate oxide or silicon nitride was checked."], "members": [{"member": "v_As", "note": "0 is never the stable charge.", "HSE06": 0.91, "DD-r²SCAN": 0.87, "HISS": 1.15}, {"member": "v_As–v_Ga", "note": "Its own record has further notes. It's outside the gap in r²SCAN.", "DD-r²SCAN": 0.13, "r²SCAN": -0.01}, {"member": "v_As–H_i", "note": "+1 is never the stable charge. Its own record has further notes.", "r²SCAN": 0.12}, {"member": "Be_Ga–v_As", "note": "+1 is never the stable charge. Its own record has further notes. It's outside the gap in r²SCAN.", "HSE06": 0.08}, {"member": "B_Ga–v_As", "note": "Its own record has further notes.", "HSE06": 1.01, "DD-r²SCAN": 0.95, "HISS": 1.15, "r²SCAN": 0.77}, {"member": "C_As–v_As", "note": "+1 is never the stable charge. Its own record has further notes. It's outside the gap in r²SCAN.", "HSE06": 0.07, "DD-r²SCAN": 0.12, "r²SCAN": -0.12}, {"member": "N_As–v_As", "note": "0 is never the stable charge.", "HSE06": 0.81, "HISS": 1.02}, {"member": "O_As–v_As", "note": "+1 is never the stable charge. Its own record has further notes."}, {"member": "Si_As–v_As", "note": "+1 is never the stable charge. Its own record has further notes. It's outside the gap in r²SCAN."}, {"member": "Si_Ga–v_As", "note": "+1 is never the stable charge.", "r²SCAN": 0.13}, {"member": "S_As–v_As", "note": "+1 is never the stable charge. Its own record has further notes.", "HISS": 0.61}, {"member": "Cu_Ga–v_As", "note": "0 is never the stable charge. Its own record has further notes.", "HISS": 0.96}, {"member": "Zn_Ga–v_As", "note": "+1 is never the stable charge. Its own record has further notes. It's outside the gap in r²SCAN.", "HSE06": 0.08}, {"member": "Ga_As–v_As", "note": "Its own record has further notes.", "HISS": 0.71}, {"member": "Se_As–v_As", "note": "+1 is never the stable charge. Its own record has further notes."}, {"member": "Sn_Ga–v_As", "note": "+1 is never the stable charge. Its own record has further notes."}, {"member": "Te_As–v_As", "note": "+1 is never the stable charge. Its own record has further notes."}]}, {"quantity": "the mean of the two charges' relaxation energies, in eV", "methods_and_checks": ["DFT, in supercells of 120 to 224 sites, with the screened hybrid HSE06, r²SCAN with 1/ε∞ of exact exchange (DD-r²SCAN), the middle-range hybrid HISS and plain r²SCAN. Each has its own band edges and its own curves, along the line between the two charges' minima. A small v is a vacancy. These missed their lab check: 20 in HSE06, mostly in GaN, were too large by 0.17 eV on average (53% of their mean), as an offset and not a factor, though changes within a host were good to 28%."], "members": [{"member": "v_As", "note": "0 is never the stable charge."}, {"member": "v_As–v_Ga", "note": "Its own record has further notes. HSE06's, DD-r²SCAN's and r²SCAN's rest on an extended curve."}, {"member": "v_As–H_i", "note": "+1 is never the stable charge. Its own record has further notes. HSE06's, DD-r²SCAN's, HISS's and r²SCAN's rest on an extended curve."}, {"member": "Be_Ga–v_As", "note": "+1 is never the stable charge. Its own record has further notes. HSE06's, DD-r²SCAN's, HISS's and r²SCAN's rest on an extended curve."}, {"member": "B_Ga–v_As", "note": "Its own record has further notes."}, {"member": "C_As–v_As", "note": "+1 is never the stable charge. Its own record has further notes. HSE06's, DD-r²SCAN's, HISS's and r²SCAN's rest on an extended curve."}, {"member": "N_As–v_As", "note": "0 is never the stable charge."}, {"member": "O_As–v_As", "note": "+1 is never the stable charge. Its own record has further notes. HSE06's, DD-r²SCAN's, HISS's and r²SCAN's rest on an extended curve."}, {"member": "Si_As–v_As", "note": "+1 is never the stable charge. Its own record has further notes. HSE06's, DD-r²SCAN's, HISS's and r²SCAN's rest on an extended curve."}, {"member": "Si_Ga–v_As", "note": "+1 is never the stable charge."}, {"member": "S_As–v_As", "note": "+1 is never the stable charge. Its own record has further notes. HSE06's, DD-r²SCAN's, HISS's and r²SCAN's rest on an extended curve."}, {"member": "Cu_Ga–v_As", "note": "0 is never the stable charge. Its own record has further notes."}, {"member": "Zn_Ga–v_As", "note": "+1 is never the stable charge. Its own record has further notes. HSE06's, DD-r²SCAN's, HISS's and r²SCAN's rest on an extended curve."}, {"member": "Ga_As–v_As", "note": "Its own record has further notes."}, {"member": "Se_As–v_As", "note": "+1 is never the stable charge. Its own record has further notes. HSE06's, DD-r²SCAN's, HISS's and r²SCAN's rest on an extended curve."}, {"member": "Sn_Ga–v_As", "note": "+1 is never the stable charge. Its own record has further notes."}, {"member": "Te_As–v_As", "note": "+1 is never the stable charge. Its own record has further notes. HSE06's, DD-r²SCAN's and r²SCAN's rest on an extended curve."}]}, {"quantity": "the classical barrier to capturing an electron, in eV, where the level is in the gap and the curves give one under 2.5", "methods_and_checks": ["DFT, in supercells of 120 to 224 sites, with the screened hybrid HSE06, r²SCAN with 1/ε∞ of exact exchange (DD-r²SCAN), the middle-range hybrid HISS and plain r²SCAN. Each has its own band edges and its own curves, along the line between the two charges' minima. A small v is a vacancy. These missed their lab check: half of 16 in HSE06 were 0.12 to 2.3 eV where the measured activation energy is under 0.09, so a high one doesn't show that the real capture is slow."], "members": [{"member": "v_As", "note": "0 is never the stable charge. HISS's and r²SCAN's rest on an extended curve.", "HSE06": 0.0, "DD-r²SCAN": 0.0, "HISS": 0.01, "r²SCAN": 0.01}, {"member": "v_As–v_Ga", "note": "Its own record has further notes. HSE06's and DD-r²SCAN's rest on an extended curve."}, {"member": "v_As–H_i", "note": "+1 is never the stable charge. Its own record has further notes.", "r²SCAN": 0.04}, {"member": "Be_Ga–v_As", "note": "+1 is never the stable charge. Its own record has further notes. HSE06's is not found, as the level stops moving."}, {"member": "B_Ga–v_As", "note": "Its own record has further notes.", "r²SCAN": 0.01}, {"member": "C_As–v_As", "note": "+1 is never the stable charge. Its own record has further notes. HSE06's is not found, as the level stops moving."}, {"member": "N_As–v_As", "note": "0 is never the stable charge. HSE06's, DD-r²SCAN's, HISS's and r²SCAN's rest on an extended curve.", "HSE06": 0.0, "DD-r²SCAN": 0.0, "HISS": 0.01, "r²SCAN": 0.0}, {"member": "O_As–v_As", "note": "+1 is never the stable charge. Its own record has further notes. HSE06's is not found, as the level stops moving."}, {"member": "Si_As–v_As", "note": "+1 is never the stable charge. Its own record has further notes. HSE06's is not found, as the level stops moving."}, {"member": "Si_Ga–v_As", "note": "+1 is never the stable charge. HSE06's, DD-r²SCAN's, HISS's and r²SCAN's rest on an extended curve."}, {"member": "S_As–v_As", "note": "+1 is never the stable charge. Its own record has further notes. HSE06's is not found, as the level stops moving."}, {"member": "Cu_Ga–v_As", "note": "0 is never the stable charge. Its own record has further notes. HSE06's is not found, as the level stops moving.", "r²SCAN": 0.04}, {"member": "Zn_Ga–v_As", "note": "+1 is never the stable charge. Its own record has further notes. HSE06's is not found, as the level stops moving."}, {"member": "Ga_As–v_As", "note": "Its own record has further notes. HSE06's, DD-r²SCAN's, HISS's and r²SCAN's rest on an extended curve.", "HSE06": 0.01, "DD-r²SCAN": 0.01, "HISS": 0.03, "r²SCAN": 0.0}, {"member": "Se_As–v_As", "note": "+1 is never the stable charge. Its own record has further notes. HSE06's is not found, as the level stops moving."}, {"member": "Sn_Ga–v_As", "note": "+1 is never the stable charge. Its own record has further notes. HSE06's is 0.1 to 0.2, by where the extension begins."}, {"member": "Te_As–v_As", "note": "+1 is never the stable charge. Its own record has further notes. HSE06's is not found, as the level stops moving."}]}, {"quantity": "the classical barrier to capturing a hole, in eV, where the level is in the gap and the curves give one under 2.5", "methods_and_checks": ["DFT, in supercells of 120 to 224 sites, with the screened hybrid HSE06, r²SCAN with 1/ε∞ of exact exchange (DD-r²SCAN), the middle-range hybrid HISS and plain r²SCAN. Each has its own band edges and its own curves, along the line between the two charges' minima. A small v is a vacancy. These missed their lab check: half of 16 in HSE06 were 0.12 to 2.3 eV where the measured activation energy is under 0.09, so a high one doesn't show that the real capture is slow."], "members": [{"member": "v_As", "note": "0 is never the stable charge. HISS's rests on an extended curve."}, {"member": "v_As–v_Ga", "note": "Its own record has further notes. HSE06's, DD-r²SCAN's and HISS's rest on an extended curve.", "HSE06": 0.0, "DD-r²SCAN": 0.0, "HISS": 0.01}, {"member": "v_As–H_i", "note": "+1 is never the stable charge. Its own record has further notes. HSE06's, DD-r²SCAN's and r²SCAN's rest on an extended curve.", "DD-r²SCAN": 0.08, "HISS": 0.04}, {"member": "Be_Ga–v_As", "note": "+1 is never the stable charge. Its own record has further notes."}, {"member": "B_Ga–v_As", "note": "Its own record has further notes. HSE06's, DD-r²SCAN's, HISS's and r²SCAN's rest on an extended curve."}, {"member": "C_As–v_As", "note": "+1 is never the stable charge. Its own record has further notes. DD-r²SCAN's rests on an extended curve."}, {"member": "N_As–v_As", "note": "0 is never the stable charge.", "DD-r²SCAN": 0.08, "r²SCAN": 0.01}, {"member": "O_As–v_As", "note": "+1 is never the stable charge. Its own record has further notes. HSE06's, DD-r²SCAN's, HISS's and r²SCAN's rest on an extended curve.", "HSE06": 0.01, "DD-r²SCAN": 0.01, "HISS": 0.0, "r²SCAN": 0.05}, {"member": "Si_As–v_As", "note": "+1 is never the stable charge. Its own record has further notes. DD-r²SCAN's rests on an extended curve.", "HISS": 0.07}, {"member": "Si_Ga–v_As", "note": "+1 is never the stable charge. HSE06's, DD-r²SCAN's and HISS's rest on an extended curve.", "HSE06": 0.0, "DD-r²SCAN": 0.01, "HISS": 0.04, "r²SCAN": 0.01}, {"member": "S_As–v_As", "note": "+1 is never the stable charge. Its own record has further notes. DD-r²SCAN's and HISS's rest on an extended curve.", "HSE06": 0.02, "DD-r²SCAN": 0.01, "HISS": 0.0, "r²SCAN": 0.05}, {"member": "Cu_Ga–v_As", "note": "0 is never the stable charge. Its own record has further notes. HSE06's, DD-r²SCAN's and HISS's rest on an extended curve.", "HSE06": 0.02, "DD-r²SCAN": 0.02, "HISS": 0.05, "r²SCAN": 0.0}, {"member": "Zn_Ga–v_As", "note": "+1 is never the stable charge. Its own record has further notes."}, {"member": "Ga_As–v_As", "note": "Its own record has further notes.", "r²SCAN": 0.0}, {"member": "Se_As–v_As", "note": "+1 is never the stable charge. Its own record has further notes. DD-r²SCAN's and HISS's rest on an extended curve.", "HSE06": 0.02, "DD-r²SCAN": 0.01, "HISS": 0.0, "r²SCAN": 0.06}, {"member": "Sn_Ga–v_As", "note": "+1 is never the stable charge. Its own record has further notes. HSE06's rests on an extended curve.", "HSE06": 0.0}, {"member": "Te_As–v_As", "note": "+1 is never the stable charge. Its own record has further notes. HSE06's, DD-r²SCAN's and r²SCAN's rest on an extended curve.", "HSE06": 0.01, "DD-r²SCAN": 0.0, "r²SCAN": 0.05}]}]}